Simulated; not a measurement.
{"property": "migration barrier, by several methods", "host": "BN", "host_structure": "zinc-blende", "defect": "interstitial Si", "charge": 2, "unpaired_electrons": 0, "definition": "The highest point of the lowest path that was found on which the guest can travel without end in at least one direction, counted from the defect's lowest form (a form is a relaxed local minimum), at a fixed charge and spin. As for diffusion in equilibrium, the path needn't pass through that form, though a guest that starts there has to get out of it first. The guest may take a host atom's site while that atom stays beside it (within 3.3 Å for the lowest form, unless the path has a lower one, and about 4.7 Å on the way, or 0.3 Å more in the larger cell). It leaves out the energy to form the defect, and any trapping at others. That path is r²SCAN's, for travel in all three dimensions. A rough first look in r²SCAN tried the charges +4, +2 and 0. This one was taken as the lowest of those over part of the gap. It needn't be the stable one at a given Fermi level.", "in_every_method": "The structures are r²SCAN's, in fixed supercells on the host's r²SCAN lattice, and the other methods' values are at those. A method shares the doubts of those that it builds on. There is no zero-point, thermal or spin–orbit term, and the two functionals have no added dispersion term. The values are for supercells with no spin polarisation, and a state with opposite moments on two parts of the defect can be lower. A charged cell has a uniform background, and no correction, which would nearly cancel in a barrier.", "check_against_measurements": "Only the two functionals were set against measurements of anything like this defect. The search can miss a lower form or path, which no later method would mend, and a measured barrier can include trapping or be along a harder direction.", "methods": [{"method": "r²SCAN", "program": "dft", "how": "Plane-wave PAW DFT, on the host's r²SCAN lattice, with the supercell fixed and all atoms free. Forms were relaxed from many starts and joined by climbing-image elastic bands, in r²SCAN at 420 eV, in 128 sites with one mean-value k-point. The search then went on from its low forms and hops in 432 sites with the Γ point. In all it took 171 relaxations and 138 bands in r²SCAN. r²SCAN's barrier is from single points on the deciding structures, at 520 eV with one mean-value k-point. Those runs were made earlier, and aren't among the times below.", "known_error": "It missed 10 loosely measured barriers of interstitials, most in nitrides, by 0.43 eV on average (at worst 1.15 too low).", "barrier_eV": 4.56}, {"method": "HSE06", "program": "dft", "how": "r²SCAN's value, plus the change from r²SCAN to HSE06 in self-consistent single points, in 128 sites at 520 eV with one mean-value k-point.", "known_error": "With its own structures it did about as well as r²SCAN on those.", "barrier_eV": 4.45}, {"method": "RPA+ on r²SCAN's orbitals", "program": "dft", "how": "r²SCAN's value, plus the change from r²SCAN to exact exchange with random-phase correlation and a local short-range correction, evaluated once on r²SCAN's orbitals. That is for the whole cell of 128 sites at 500 eV, without the cores' correlation, at the one k-point (½, ½, 0).", "known_error": "It wasn't checked on this sort of defect, and was no nearer than r²SCAN to other guests' measured barriers. Another k-point moved its change by up to 0.24 eV in a test with a small gap, and by 0.03 or less in four others.", "barrier_eV": 4.53, "each_run_with_its_scf": ["13.6 minutes on 32 vCPUs, with 21 GiB", "13.7 minutes on 32 vCPUs, with 21 GiB"]}, {"method": "RPA+ on HSE06's orbitals", "program": "dft", "how": "HSE06's value, plus the change from HSE06 to exact exchange with random-phase correlation and a local short-range correction, evaluated once on HSE06's orbitals. That is for the whole cell of 128 sites at 500 eV, without the cores' correlation, at the one k-point (½, ½, 0).", "known_error": "It wasn't checked on this sort of defect, and was no nearer than r²SCAN to other guests' measured barriers. Other k-points moved its change by up to 0.05 eV in five hops in Si and Ge.", "barrier_eV": 4.53, "each_run_with_its_scf": ["16.4 minutes on 32 vCPUs, with 27 GiB", "15.4 minutes on 32 vCPUs, with 27 GiB"]}, {"method": "CCSD(T) embedded in RPA+", "program": "dft", "how": "The value in RPA+ on HSE06's orbitals, plus the change when coupled cluster with singles, doubles and perturbative triples replaces it for 50 electrons on and around 1 Si, 4 B and 6 N, in the same cell and at the same k-point. It keeps about 8 to 11 virtual natural orbitals for each occupied one, with an MP2 correction for more. The rest of the crystal stays in RPA+.", "known_error": "It wasn't checked on this sort of defect, and was no nearer than r²SCAN to other guests' measured barriers. A larger region or more virtual orbitals moved it by up to 0.03 eV in five simple closed-shell hops.", "barrier_eV": 4.53, "each_run_with_its_scf_and_rpa": ["35.0 minutes on 32 vCPUs, with 27 GiB", "24.7 minutes on 32 vCPUs, with 27 GiB"]}], "warnings_in_those_runs": {"correlation_precision": "With these settings, the correlated method runs partly below double precision."}, "structures": {"about": "r²SCAN's places in the smaller cell, in Å, of the atoms near the change, at the minimum and then at the saddle, where like atoms are paired by nearness. The saddle needn't lie beside the minimum, so the arrows needn't show a single hop, and an atom's periodic image may be nearer to the guest than the place that is shown. A star marks CCSD(T)'s region.", "unit_cell_ang": [[3.61, 0.0, 0.0], [0.0, 3.61, 0.0], [0.0, 0.0, 3.61]], "supercell_ang": [[0.0, 7.219, 7.219], [7.219, 0.0, 7.219], [7.219, 7.219, 0.0]], "atoms": ["Si* 0.00 0.00 0.00 → -0.76 0.29 -0.09", "B* 1.82 0.74 1.82 → 0.91 0.17 0.21", "N* 0.89 -1.17 0.89 → 1.09 -1.03 0.92", "N* 2.75 1.15 0.82 → 2.69 0.92 0.88", "N* 0.82 1.14 2.75 → 0.87 0.92 2.69", "B* 1.83 -0.69 1.83 → 1.85 0.01 1.88", "N* 0.97 0.99 -0.96 → 1.08 0.93 -1.05", "N* -0.96 0.99 0.96 → -1.23 1.19 1.13", "N* -0.98 -0.95 -0.98 → -1.05 -1.00 -1.05", "B* 1.82 1.96 -0.07 → 1.85 1.91 -0.01", "B* -1.85 1.85 -0.03 → -1.96 1.99 0.06", "B 3.65 1.92 1.80 → 3.61 1.84 1.80", "B 1.80 1.92 3.65 → 1.79 1.84 3.60", "B -1.85 0.02 -1.85 → -1.89 -0.01 -1.94", "N -2.72 0.92 -0.92 → -2.71 0.92 -0.89", "B -0.07 1.96 1.82 → -0.05 1.88 1.85", "B 1.83 -1.92 -0.07 → 1.88 -1.87 -0.03", "N 2.77 -1.11 2.77 → 2.71 -0.88 2.72", "B -1.85 0.02 1.83 → -1.93 0.05 1.90", "B 1.83 0.02 -1.85 → 1.88 -0.01 -1.90", "N 2.71 2.78 2.71 → 2.69 2.73 2.69", "N 2.68 -0.88 -0.90 → 2.74 -0.91 -0.95", "B -1.86 -1.82 -0.01 → -1.88 -1.85 -0.02", "N 0.87 2.79 0.87 → 0.87 2.73 0.88", "B -0.03 1.85 -1.85 → -0.01 1.84 -1.86", "N -2.72 -0.88 0.89 → -2.73 -0.87 0.89", "N -0.92 2.74 -0.92 → -0.92 2.71 -0.89", "B -0.01 -1.82 -1.86 → 0.01 -1.82 -1.85", "B 3.60 0.00 3.60 → 3.58 0.03 3.59", "B 3.60 0.04 -0.02 → 3.62 0.00 -0.03", "B -0.07 -1.92 1.83 → 0.00 -1.79 1.78", "B -0.02 0.04 3.60 → -0.02 0.03 3.60", "N -0.92 0.92 -2.72 → -0.92 0.91 -2.73", "N 4.47 0.92 2.68 → 4.49 0.93 2.69", "N 2.68 0.92 4.47 → 2.69 0.93 4.50", "B -3.63 0.02 -0.02 → -3.66 0.01 0.00", "B 1.79 3.68 1.79 → 1.79 3.64 1.80", "N -0.90 -0.88 2.68 → -0.91 -0.86 2.67", "N 0.89 -0.88 -2.72 → 0.90 -0.89 -2.74", "N -0.94 -2.72 0.89 → -0.92 -2.68 0.87", "N 0.89 -2.72 -0.94 → 0.90 -2.69 -0.92", "B 3.66 -1.89 1.78 → 3.61 -1.79 1.79", "B 1.78 -1.89 3.66 → 1.78 -1.79 3.61", "N 4.48 -0.88 0.90 → 4.50 -0.88 0.89", "N 0.90 -0.88 4.48 → 0.88 -0.88 4.50"]}, "run_times": ["r²SCAN single point, in the DFT code, 2 runs (129 atoms): 7 to 8 s each on 16 vCPUs (AMD EPYC).", "HSE06 single point, in the DFT code, 2 runs (129 atoms): 26 to 27 s each on 16 vCPUs (AMD EPYC).", "RPA+ single point on r²SCAN's orbitals, in the DFT code, 2 runs (129 atoms): 814 to 822 s each on 32 vCPUs (AMD EPYC).", "RPA+ single point on HSE06's orbitals, in the DFT code, 2 runs (129 atoms): 923 to 983 s each on 32 vCPUs (AMD EPYC).", "CCSD(T) within RPA+ single point on HSE06's orbitals, in the DFT code, 2 runs (129 atoms): 1,485 to 2,101 s each on 32 vCPUs (AMD EPYC)."]}